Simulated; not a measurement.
{"formula": "C8H10O3", "space_group": "P-1", "property": "Bader charges", "method": {"name": "r²SCAN+rVV10, with Bader's analysis of the density", "program": "our DFT code", "known_error": "In our tests on over 100 crystals, our DFT code's and VASP's mean charges of an element differed by 0.01 e in the median, and by about 0.3 e at most, in perchlorates, where our DFT code's match a calculation with all the electrons."}, "notes": ["Sites are numbered by element in the order of the structure's list, and are given only where an element's atoms differ by 0.05 e or more.", "A Bader charge is not an oxidation state: in a salt it's usually smaller, and in an alloy it also counts how the atoms share the space.", "Our own script averages the atoms' charges, and gives any maximum of the density on a bond between two like atoms of a non-metal or metalloid to those atoms.", "The remaining notes are on the crystal's structure and ground state.", "In a crystal of molecules, the gap in r²SCAN+rVV10 was typically 35 to 45% narrower than by G₀W₀ in our tests."], "structure": {"cell": {"a": 4.962, "b": 8.335, "c": 9.622, "alpha": 104.96, "beta": 101.41, "gamma": 101.69}, "sites": [["C", "2i", 0.0148, 0.2355, 0.3942], ["C", "2i", 0.1143, 0.133, 0.2687], ["C", "2i", 0.202, 0.8725, 0.5566], ["C", "2i", 0.2605, 0.7412, 0.0416], ["C", "2i", 0.3224, 0.2502, 0.2236], ["C", "2i", 0.391, 0.538, 0.8242], ["C", "2i", 0.3935, 0.6916, 0.9182], ["C", "2i", 0.425, 0.4246, 0.2671], ["H", "2i", 0.0702, 0.9402, 0.8266], ["H", "2i", 0.0806, 0.6681, 0.6395], ["H", "2i", 0.167, 0.6265, 0.0681], ["H", "2i", 0.1925, 0.3086, 0.4925], ["H", "2i", 0.2071, 0.0363, 0.303], ["H", "2i", 0.0932, 0.804, 0.0138], ["H", "2i", 0.2742, 0.4126, 0.8217], ["H", "2i", 0.3692, 0.5156, 0.3511], ["H", "2i", 0.4204, 0.8304, 0.1411], ["H", "2i", 0.4449, 0.8612, 0.424], ["O", "2i", 0.2859, 0.7837, 0.4471], ["O", "2i", 0.2962, 0.0299, 0.6138], ["O", "2i", 0.4321, 0.1771, 0.1106]], "relaxed_in": "r²SCAN+rVV10", "starting_structure": "a measured one from the Crystallography Open Database"}, "values": {"mean_charges_e": {"C": 0.31, "H": 0.12, "O": -1.22}, "charges_of_unlike_sites_e": {"C1": 0.01, "C2": 0.06, "C3": 1.65, "C4": 0.01, "C5": 0.39, "C6": -0.02, "C7": 0.4, "C8": -0.03, "H1": 0.05, "H2": 0.08, "H3": 0.04, "H4": 0.07, "H5": 0.03, "H6": 0.04, "H7": 0.08, "H8": 0.09, "H9": 0.06, "H10": 0.65, "O1": -1.24, "O2": -1.26, "O3": -1.15}, "mean_basin_volumes_Å3": {"C": 9.1, "H": 5.9, "O": 15.9}}, "ground_state": {"method": "r²SCAN+rVV10", "program": "our DFT code", "energy_above_hull_meV_per_atom": 168, "magnetic_order": "none"}, "notes_on_the_results": {"notes": ["The remaining notes are on the crystal's structure and ground state.", "Its volume ends 10% smaller than in the measured structure from which it began. The calculation leaves out thermal and zero-point expansion."]}, "run_times": {"this_property": ["Our DFT code, r²SCAN+rVV10 single point with Bader charges (42 atoms, 128 k-points): 14 s on 16 vCPUs (AMD EPYC)."]}}